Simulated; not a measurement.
{"material": "amorphous Sb₃₆Ge₂₈S₁₉Te₁₇", "nominal_atomic_percent": {"Ge": 28.0, "S": 19.0, "Sb": 36.0, "Te": 17.0}, "how_its_cells_were_made": "A learned potential (a NEP) cooled 6 melts of about 100 atoms (starting temperature 1200 K) at 0.7 K/ps, under 0.3 GPa, and another, PET-MAD, annealed them. VASP, in r²SCAN+rVV10 without spin, then relaxed each glass's atoms and volume at 0 K. The melts were cooled under a load, which was chosen to bring six trial glasses near their measured densities. So fast a quench leaves more disorder than a real glass has, and the composition may really crystallise or unmix.", "cell": "Number 2 of 6. One cell's values scatter about the glass's.", "atoms_in_the_cell": {"Ge": 28, "S": 19, "Sb": 36, "Te": 17}, "structure": {"method": "A learned potential's quench, last relaxed in r²SCAN+rVV10 by our DFT code.", "cubic_cell_side_angstrom": 14.375, "positions_angstrom": {"Ge": [[10.33, 12.65, 7.85], [5.86, 5.85, 9.33], [13.13, 1.78, 10.16], [13.07, 2.74, 7.9], [1.0, 10.55, 3.72], [7.41, 3.56, 6.5], [11.47, 1.38, 6.6], [9.7, 2.65, 3.45], [7.47, 5.86, 3.43], [6.27, 2.31, 9.67], [5.75, 10.04, 7.53], [11.09, 4.4, 2.24], [11.15, 13.56, 14.2], [7.46, 3.44, 4.05], [12.87, 10.93, 1.12], [7.68, 1.45, 7.83], [5.97, 0.69, 13.92], [9.94, 9.19, 8.8], [13.9, 12.44, 12.02], [4.65, 3.83, 8.57], [3.06, 10.42, 11.09], [1.68, 9.91, 14.37], [2.07, 6.0, 13.84], [3.86, 10.9, 6.2], [13.5, 10.86, 10.09], [3.57, 0.35, 7.17], [6.97, 12.34, 0.59], [9.91, 0.62, 8.36]], "S": [[5.03, 13.47, 0.91], [13.35, 13.05, 0.74], [10.6, 8.57, 6.76], [13.9, 9.49, 14.06], [2.99, 8.12, 14.07], [4.96, 0.7, 10.58], [7.35, 1.85, 0.95], [13.7, 1.21, 3.97], [5.11, 3.68, 6.37], [0.95, 12.5, 4.92], [8.05, 8.24, 9.26], [3.65, 12.25, 9.8], [2.41, 11.5, 12.95], [2.15, 11.1, 1.84], [13.17, 10.2, 3.23], [9.13, 11.25, 9.11], [10.53, 3.12, 5.5], [9.66, 12.53, 5.76], [6.56, 6.23, 1.37]], "Sb": [[5.68, 1.93, 2.75], [5.86, 6.03, 12.02], [13.86, 3.62, 1.96], [4.11, 7.88, 3.41], [5.15, 11.34, 3.9], [13.89, 6.01, 0.36], [0.59, 7.13, 2.81], [9.84, 4.17, 9.82], [12.57, 2.03, 14.19], [6.15, 11.68, 9.62], [1.19, 14.32, 3.16], [0.56, 14.19, 10.13], [3.78, 4.56, 1.02], [11.92, 13.72, 4.89], [5.47, 9.22, 11.25], [7.32, 9.87, 5.32], [2.76, 5.35, 3.56], [8.64, 12.38, 2.81], [8.18, 5.87, 7.98], [2.27, 8.89, 5.42], [2.46, 2.24, 8.87], [11.46, 5.33, 11.99], [0.94, 2.95, 6.51], [10.62, 1.19, 10.83], [7.99, 8.2, 0.79], [6.14, 13.8, 7.1], [4.14, 2.12, 12.43], [10.49, 0.25, 2.58], [6.53, 13.84, 4.24], [13.84, 3.52, 12.07], [2.17, 12.43, 7.53], [13.56, 6.73, 9.03], [13.08, 8.5, 6.71], [6.14, 7.22, 5.32], [11.67, 4.99, 7.75], [13.32, 6.05, 5.03]], "Te": [[2.02, 2.38, 0.99], [3.21, 1.2, 4.72], [1.17, 5.76, 6.87], [8.59, 7.33, 12.61], [5.84, 10.01, 0.01], [7.72, 13.49, 12.72], [11.78, 8.82, 10.63], [11.28, 12.8, 11.5], [1.61, 0.7, 12.59], [12.85, 11.89, 7.69], [10.41, 10.83, 0.41], [10.26, 3.76, 14.09], [2.74, 5.42, 11.39], [7.16, 3.42, 11.88], [10.02, 6.6, 3.2], [4.43, 7.97, 8.64], [1.25, 9.3, 9.62]]}}, "density": {"method": "The volume that VASP's r²SCAN+rVV10 gave after the learned potential's quench.", "known_error": "It was about 4% under the measured density in 32 chalcogenide glasses and films.", "g_per_cm3": 5.14}, "thermal_conductivity": {"method": "Calculated by the harmonic theory of Allen and Feldman, in r²SCAN+rVV10 without spin, by our plane-wave PAW DFT code. That relaxed the cell's atoms again at its volume, to 0.003 eV/Å, and found its force constants by perturbation theory, at 300 eV and Γ. They were interpolated to 4×4×4 wavevectors, with the long-ranged forces of the Born charges. A mode's diffusivity sums its couplings to the others by the heat flux, and we gave that sum's delta function a Gaussian's standard deviation of 0.4 meV, which is four spacings of the lower half of the modes. The modes have Bose–Einstein statistics, and the structure is frozen at every temperature. Anharmonicity, the long free paths of sound waves, any electrons' heat and a film's interfaces are left out.", "known_error": "It usually reads low, and it failed its check on changes. For about 35 chalcogenide glasses and films at room temperature, it gave a median of about 0.75 of the measured value, and 0.6 to 1.15 for eight in ten. Most bulk selenides read about 0.7, as did Ge₂Sb₂Te₅, the best-measured film, while one laboratory's films and two Te-rich glasses mostly read high. It followed the changes among bulk Ge–Ga–Se glasses, but among like tellurides it did worse than assuming none. Other temperatures are unchecked, and many such glasses soften or crystallise below 600 K.", "at_300_k_w_per_m_k": 0.159, "along_x_y_and_z_at_300_k_w_per_m_k": [0.151, 0.171, 0.155], "by_temperature_w_per_m_k": {"100 K": 0.145, "150 K": 0.153, "200 K": 0.156, "250 K": 0.158, "300 K": 0.159, "400 K": 0.16, "500 K": 0.16, "600 K": 0.16}}, "dielectric_response": {"method": "Perturbation theory in r²SCAN+rVV10 by our DFT code, on one shifted k-point, with the ions' part from the harmonic modes at Γ. One soft mode can dominate that part in a cell.", "known_error": "These weren't checked against measurements, and defect levels in a quenched cell's gap can inflate them. In 99 chalcogenide cells the electronic constant was a median 6% above that of a method in VASP, and the static one 9%. In this cell, the program warned that the k-points may be too few for this response.", "electronic_dielectric_constant": 18.5, "static_dielectric_constant": 30.4, "mean_born_charges_e": {"Ge": 1.57, "S": -2.55, "Sb": 1.08, "Te": -2.04}}, "run_times": ["r²SCAN+rVV10 relaxation, perturbation theory with a field and Allen–Feldman sums in our DFT code (100 atoms): 952 s on 16 vCPUs (AMD EPYC)."]}